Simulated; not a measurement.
{"formula": "Ti2AlC", "space_group": "P6_3/mmc", "property": "the elastic constants, and the bulk, shear and Young's moduli, in HSE06+D3", "method": {"name": "small strains in HSE06, starting from the crystal as relaxed in HSE06+D3", "program": "dft", "run_in": "HSE06+D3", "as_run": ["The DFT code strained the relaxed crystal in HSE06+D3. Its stresses are corrected for a coarse k-mesh by runs of r²SCAN+rVV10. r²SCAN+rVV10 has next to no gap there, so a second coarse mesh checks that correction."], "in_general": "The crystal is relaxed in HSE06, with D3 dispersion if its ground state is in HSE06+D3 or has layers, chains or molecules, and strained slightly along each independent direction, in its magnetic order. Each cell's atoms are relaxed on a coarse k-mesh, and r²SCAN's change of stress on a fine one corrects for that, except in magnetic, correlated or nearly gapless insulators. The moduli are Hill's means at 0 K. The DFT code relaxes the crystal and each strained cell's atoms, and gives the stresses. Our own scripts combine them and fit the constants."}, "notes": ["The DFT code strained the relaxed crystal in HSE06+D3. Its stresses are corrected for a coarse k-mesh by runs of r²SCAN+rVV10. r²SCAN+rVV10 has next to no gap there, so a second coarse mesh checks that correction."], "structure": {"cell": {"a": 3, "c": 13.439}, "sites": [["Ti", "4f", "1/3", "2/3", 0.5845], ["Al", "2c", "1/3", "2/3", 0.25], ["C", "2a", 0, 0, 0]], "relaxed_in": "HSE06+D3", "starting_structure": "a calculated one from the Materials Project"}, "values": {"bulk_modulus_in_HSE06+D3_in_GPa": 168, "shear_modulus_in_HSE06+D3_in_GPa": 145, "Young's_modulus_in_HSE06+D3_in_GPa": 338}, "notes_on_the_results": {"notes": ["Elastic constants in GPa (atoms relaxed under strains of about 2%, x along a and y in the plane of a and b): C₁₁ = 373, C₁₂ = 74.4, C₁₃ = 69.9, C₃₃ = 340, C₄₄ = 143.", "A polycrystal, by Hill's mean: bulk modulus 168 GPa, shear modulus 145 GPa, Young's modulus 338 GPa, Poisson's ratio 0.17.", "With 162 k-points on the coarse mesh in place of 128, the bulk and shear moduli are 168 and 146 GPa, and single strains' stiffnesses move by up to 2%.", "Held at HSE06+D3's lattice and not its own, and with its atoms relaxed, r²SCAN+rVV10 gives a bulk modulus of 184 GPa and a shear modulus of 140 GPa."], "on_the_method": {"caveats": ["With 162 k-points on the coarse mesh in place of 128, the bulk and shear moduli are 168 and 146 GPa, and single strains' stiffnesses move by up to 2%."]}}, "run_times": {"this_calculation": ["r²SCAN+rVV10 relaxation in a fixed cell for the elastic constants, 5 runs (8 atoms, 2,420 k-points): from 9 s (3 steps) to 80 s (5 steps) on 16 vCPUs, summing to 3.0 min.", "HSE06+D3 relaxation in a fixed cell for the elastic constants, 4 runs (8 atoms, 128 k-points): from 18 s (1 step) to 1.9 min (4 steps) on 16 vCPUs, summing to 4.5 min.", "r²SCAN+rVV10 single point for the elastic constants, 8 runs (8 atoms): from 6 s to 12 s (both of those: 128 k-points) on 4 vCPUs (Intel Xeon), summing to 65 s.", "r²SCAN+rVV10 single point for the elastic constants, 4 runs (8 atoms, 2,420 k-points): 3 to 12 s each on 16 vCPUs (AMD EPYC), summing to 29 s.", "HSE06+D3 single point for the elastic constants, 4 runs (8 atoms, 162 k-points): 22 to 40 s each on 16 vCPUs, summing to 2.1 min.", "Together these used 2.8 vCPU-hours."]}}